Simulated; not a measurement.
{"formula": "V2Co3Pt", "space_group": "Cmmm", "property": "plasma frequency and Fermi velocity", "method": {"name": "r²SCAN", "program": "The DFT code and BoltzTraP2 26.3.1", "known_error": "In our tests on 28 metals, its plasma frequencies missed the measured ones by 13% in the median and were mostly too high, most of all in the magnets Fe and FeSn, at 1.7 and 2.6 times the measured."}, "notes": ["BoltzTraP2 interpolated the bands from 578 irreducible k-points. The sums over the Fermi surface are at 300 K, without spin–orbit coupling. The plasma frequency is Drude's, unscreened. All electrons are taken to have one mean free path λ, which isn't calculated. Correlations that make electrons heavier are left out.", "These are the figures of the magnetic order that is given, and can change much with that order.", "The remaining notes are on the crystal's structure and ground state.", "r²SCAN puts the magnetic metals Cr, Fe and Co too low in energy beside many of their compounds, so one that has been made can seem unstable, most of all where that element is among its competing phases.", "r²SCAN can give a metal moments that are too large, or that the real one lacks, and can choose the wrong order."], "structure": {"cell": {"a": 3.807, "b": 11.22, "c": 3.427}, "sites": [["V", "4i", 0, 0.3356, 0], ["Co", "2c", 0.5, 0, 0.5], ["Co", "4j", 0, 0.1715, 0.5], ["Pt", "2a", 0, 0, 0]], "relaxed_in": "r²SCAN", "starting_structure": "a calculated one from the Alexandria database"}, "values": {"plasma_frequency_eV": 2.81, "rms_fermi_velocity_1e5_m_per_s": 2.38, "resistivity_times_mean_free_path_1e-16_ohm_m2": 15.8, "lowest_plasma_frequency_eV": 2.29, "highest_plasma_frequency_eV": 3.56, "resistivity_times_mean_free_path_along_best_axis_1e-16_ohm_m2": 10.0, "resistivity_times_mean_free_path_along_worst_axis_1e-16_ohm_m2": 23.8}, "ground_state": {"method": "r²SCAN", "program": "dft", "energy_above_hull_meV_per_atom": 126, "magnetic_order": "antiferromagnetic"}, "notes_on_the_results": {"notes": ["The plasma frequency is 3.56 eV along a, 2.39 along b and 2.29 along c, with a root mean square of 2.81. On their own k-mesh, these sums have 0.65 states per eV and atom at the Fermi level.", "The resistivity times λ is 10.0 × 10⁻¹⁶ Ω m² along a, 21.1 along b and 23.8 along c, with a harmonic mean of 15.8."]}, "run_times": {"this_property": ["r²SCAN single point with band energies, 6 runs (12 atoms, 675 k-points, spin-polarised): from 44 s (bands at 98 k-points) to 1.7 min (bands at 320 k-points) on 16 vCPUs, summing to 7.1 min.", "BoltzTraP2, band interpolation and Boltzmann transport, 3 runs (12 atoms): from 6 s (20 bands, 98 irreducible k-points) to 7 s (22 bands, 578 irreducible k-points) on 4 vCPUs (AMD EPYC), summing to 20 s.", "Together these used 1.9 vCPU-hours."]}}